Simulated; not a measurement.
{"formula": "Mn3Rh", "space_group": "Pm-3m", "property": "optical response and colour of a metal", "method": {"name": "r²SCAN", "program": "dft", "known_error": "In our tests on 21 metals, its reflectance near 633 nm missed the measured one by 4 percentage points in the median, but by 19 to 28 in copper, TiN and AuAl₂, and in an earlier test by 38 in VN."}, "notes": ["The spectrum is that of independent particles, without local fields or spin–orbit coupling. The free electrons' damping isn't calculated, but taken as 0.1 eV. The transitions between bands are smeared by 0.1 eV, and their lifetimes, which would smooth peaks and dips, are left out.", "A reflectance is a flat surface's at normal incidence, and the colour is that of its mirror reflection in daylight. They and ε are means over polarisations. The film is free-standing and has that mean ε, and the sunlight is AM1.5G. The sphere is far smaller than the wavelength, and a value for a range is a mean over photon energy.", "These are the figures of the magnetic order that is given, and can change much with that order. The plasma energy and colour can be far off if the moments are false. Its magnetic order, with its orbitals, has less symmetry than the structure, and so adds to any difference between polarisations. Domains, or warmth, would average that part out.", "The lowest plasmon is taken as the first energy at which ε₁ rises through zero with an ε₂ under 2, or under 5 if that zero is sharp. The strongest peak of energy loss can lie far higher. Over 8 eV ε₁ often grazes zero, so the plasmon can be many eV wide, and another zero could have counted. Its energy hasn't been tested against measurement.", "The remaining notes are on the crystal's structure and ground state.", "r²SCAN can give a metal moments that are too large, or that the real one lacks, and can choose the wrong order.", "r²SCAN's large moments on Mn made several metals' volumes over 5% too large in our tests."], "caution": "The crystal's structure or ground state is in some doubt; see the notes after the results.", "structure": {"cell": {"a": 3.83}, "sites": [["Mn", "3c", 0, 0.5, 0.5], ["Rh", "1a", 0, 0, 0]], "relaxed_in": "r²SCAN", "starting_structure": "a measured one from the Crystallography Open Database"}, "values": {"unscreened_plasma_energy_of_free_electrons_eV": 3.86, "polarisation_of_plasmon_and_onset": "in the direction in which the crystal conducts best", "lowest_plasmon_eV": 11.19, "interband_onset_eV": null, "reflectance_percent": {"450 nm": 57, "550 nm": 60, "633 nm": 58, "650 nm": 59}, "permittivity_at_633_nm": {"ε1": 1.2, "ε2": 28}, "interband_ε2": {"0.5 eV": 18, "0.75 eV": 21, "1 eV": 26, "1.25 eV": 30, "1.5 eV": 45, "2 eV": 28, "3 eV": 16, "5 eV": 8.9}, "colour_CIELAB": {"L*": 81, "a*": -1, "b*": 2, "C*": 2}, "sunlight_absorbed_by_an_opaque_piece_percent": 41, "daylight_through_a_10_nm_film_percent": 16, "width_of_hyperbolic_range_eV": null, "absorption_of_a_small_sphere_in_water_um2_per_um3": {"400 to 700 nm": 12, "700 to 1350 nm": 3.0}, "mean_interband_ε2_from_800_to_2500_nm": 28}, "ground_state": {"method": "r²SCAN", "program": "dft", "energy_above_hull_meV_per_atom": 0, "magnetic_order": "ferrimagnetic"}, "notes_on_the_results": {"notes": ["The free electrons' plasma energy is 3.86 eV (5.2 along c, 3.0 along b and 3.0 along a). The plasmon is given for light polarised in the direction in which the crystal conducts best. That polarisation's ε₁ first rises through zero at 0.87 eV, but with an ε₂ of 18 that is too damped to count as a plasmon. The lowest zero that is sharp, or has little loss, is the plasmon at 11.19 eV.", "Up to 8 eV, the mean ε₂ of the transitions between bands has a local peak of 47 at 1.6 eV. For light polarised in the direction in which the crystal conducts best, the ε₂ of the transitions between bands is already over 1 at 0.3 eV, the lowest energy that is looked at, so no onset is given. A clear window, in which it stays under 1 just above the plasmon, is looked for only where the plasmon lies under 5 eV.", "At 633 nm, by axis, ε is −0.31 + 25i along c, 1.9 + 29i along b and 1.9 + 29i along a.", "The absorption of a small sphere of it in water has no strong, clear peak between 0.5 and 5 eV, but rises to 59 μm² per μm³ by 5 eV. The sphere's plasmon needs ε₁ near −3.5 and a small ε₂.", "From 1.86 eV to 2.31 eV, ε₁ is negative for one polarisation and positive for another, and that is the widest of several such stretches. But to count as hyperbolic it has to be larger in size than ε₂ in both, and no such range is 0.05 eV wide. Within that stretch it comes nearest at 2.08 eV, where ε is −3.5 + 28i along c and 2.9 + 28i along b.", "The order of its spins splits polarisations that the structure makes alike, so its contrast between polarisations and any hyperbolic range may owe something to that order, and aren't given as values.", "The remaining notes are on the crystal's structure and ground state.", "A non-collinear magnetic order, of which none was calculated, is likely to be lower.", "In its magnetic order, a distortion strains the crystal by up to 2.4%, which is averaged out in the structure that is given."]}, "run_times": {"this_property": ["r²SCAN single point with independent-particle optics (4 atoms, 3,718 k-points, 39 empty bands, spin-polarised): 32 min on 4 vCPUs (AMD EPYC)."]}}